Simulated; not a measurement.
{"formula": "Cu2HgGeS4", "space_group": "I-42m", "property": "barrier to an ion's migration", "of": {"ion": "Cu", "charge": 1, "mechanism": "interstitial", "path": "the easiest"}, "method": {"name": "r²SCAN in a supercell, on paths from nudged elastic bands in the learned potential PET-MAD", "program": "The DFT code, with UPET 0.3.1 and ASE 3.30 for the paths", "known_error": "For insulators' own interstitials we have compared only four barriers with measurements, and plain r²SCAN was 0.2 to 0.4 eV too low for F in three fluorites, and 0.06 for Ag in AgBr."}, "notes": ["The barrier is the least energy, above the lowest form of one isolated interstitial, at which the hops that were found join into an endless path. The energy to make the interstitial, its binding to other defects, and zero-point motion are left out.", "The supercell has 64 atoms and repeats every 11.0 Å, with the crystal's lattice held. The interstitial is made by adding Cu⁺, against a uniform background charge, so no polaron goes with it.", "The potential's own values, the hops' lengths, the neighbours at the saddle and the size corrections come from structures that the learned potential PET-MAD relaxed and DFT didn't. The potential was trained on r²SCAN, and has no notion of charge.", "Each energy has its own size correction, for the strain between the defect and its periodic copies, which the potential finds in a cell of 320 atoms.", "Fixed settings of the search for hops, unless a run says otherwise: BFGS relaxes the defect's forms to 0.015 eV/Å or for 150 steps, whichever comes first. A band starts with 5 to 9 images between its ends, and has springs of 1 eV/Å² and the improved tangent. FIRE moves it to 0.3 eV/Å or for 25 steps, and then, with its top image climbing and looser limits for the others, to 0.04 eV/Å or for 80 steps. A band that passes a resting place is split there. A top image that hasn't settled is then moved on its own, by BFGS. A hop is given up if its ends relax to other places, if over 0.12 eV/Å is left on its top image, or if an atom jumps over 2.2 Å between images. In a larger cell BFGS relaxes each form and saddle to 0.01 eV/Å or for 110 steps, with a saddle kept from moving along its band. Any band still running 120 minutes into the search is stopped, and so is any relaxation at 180 minutes.", "Fixed settings of DFT's correction of a hop: it takes up to 10 quasi-Newton steps, which start from the potential's force constants and move no atom over 0.2 Å. They end once the next is predicted to change the energy by under 0.02 eV, or 0.06 after the last that is allowed, and that change is added. A saddle whose first forces reach 0.15 eV/Å (rms) is also tested by a step off it, if any step is left.", "The values leave out spin–orbit coupling.", "The remaining notes are on the crystal's structure and ground state.", "The ground state's two gaps alone don't show whether spin–orbit coupling has inverted the bands.", "r²SCAN puts Cu's and Ag's filled d levels too high, so such a compound's gap is typically 0.6 to 1.1 eV too narrow, and can close."], "caution": "Some of these results are doubtful; see the notes after them.", "structure": {"cell": {"a": 5.507, "c": 10.492}, "sites": [["Cu", "4d", 0, 0.5, 0.25], ["Hg", "2a", 0, 0, 0], ["Ge", "2b", 0, 0, 0.5], ["S", "8i", 0.2251, 0.2251, 0.365]], "relaxed_in": "r²SCAN", "starting_structure": "a measured one from the Crystallography Open Database"}, "values": {"barrier_eV": 0.38, "path_crosses_the_crystal": "along c", "hops_calculated_in_DFT": [{"between": "form B and form B", "atoms_move_by_Å": [2.62, 2.62], "saddle_above_the_lowest_form_eV": 0.38}, {"between": "form A and form A", "atoms_move_by_Å": [2.83, 2.83], "saddle_above_the_lowest_form_eV": 0.38}, {"between": "form A and form B", "atoms_move_by_Å": [2.83, 2.62], "saddle_above_the_lowest_form_eV": 0.39}], "energy_above_the_lowest_form_eV": {"form A": 0.0, "form B": 0.2}, "neighbours_of_the_ion_that_moves_farthest": {"at_the_limiting_saddle": "2 S at 2.15 Å and 2 Hg at 2.99 to 3.17 Å", "nearest_other_atom_there": "Cu at 2.39 Å", "nearest_S_there_had_they_not_moved": "1.90 to 2.06 Å"}, "size_correction_in_the_barrier_eV": 0.01, "by_the_learned_potential_alone": {"barrier_eV": 0.32, "energies_along_the_limiting_hop_without_size_correction_eV": [0.1, 0.11, 0.25, 0.31, 0.31, 0.3, 0.27, 0.2, 0.1], "limiting_hop_bows_by_Å": 0.7}}, "ground_state": {"method": "r²SCAN", "program": "dft", "energy_above_hull_meV_per_atom": 0, "magnetic_order": "none"}, "notes_on_the_results": {"notes": ["As the potential relaxes it, without DFT, the interstitial can rest in several forms. Form A is at (0.00, 0.31, 0.00), with 2 S at 2.16 Å and 1 Hg at 2.58 Å. Form B, which is 0.10 eV higher, is at (0.00, 0.50, 0.00), with 4 S at 2.41 to 2.45 Å and 2 Ge at 2.86 Å. Form C, which is 0.27 eV higher, is at (0.50, 0.50, 0.28), with 4 S at 2.35 to 2.39 Å and 1 Hg at 2.67 Å. Form D, which is 0.43 eV higher, is a pair of Cu atoms 2.36 Å apart, in place of one on a site of Cu.", "For the lowest interstitial, the limiting saddle, the other form and the other saddles, DFT's energy is that of a structure which the potential relaxed and DFT didn't, since DFT's forces on it were already small.", "On the potential's interstitial and saddle, r²SCAN found forces of 0.03 eV/Å (rms), so small that the energy to be gained by relaxing was only estimated.", "Joining hops into one network in all three directions takes 0.47 eV, by a calculation that rests partly on structures which only the potential relaxed.", "In the supercell the potential has 0.31 eV for the saddle that limits its own easiest path, and on the same structures, with no atom moved, a second potential, PET-OMat, has 0.30 eV.", "The search follows a limited number of forms and hops, and can miss a lower path. Of 27 candidate hops, 24 were followed to a saddle, and 6 of those proved to be several hops in a row."]}, "run_times": {"this_property": ["The learned potential PET-MAD, relaxations and nudged elastic bands for an interstitial's hops (65 atoms, at least 24 paths, minima and saddles relaxed again with 321 atoms): 25 min on 16 vCPUs (AMD EPYC).", "The learned potential PET-MAD, finite-difference Hessian to precondition DFT's steps, 5 runs (65 atoms): 34 to 36 s each on 4 vCPUs (Intel Xeon), summing to 3.0 min.", "r²SCAN single point, 5 runs (65 atoms, 9 k-points, charged cell): 21 to 32 s each on 16 vCPUs, summing to 2.2 min.", "Together these used 7.5 vCPU-hours."]}}